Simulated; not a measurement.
{"formula": "SrPd4Ge12", "space_group": "Im-3", "property": "optical response and colour of a metal", "method": {"name": "r²SCAN", "program": "dft", "known_error": "In our tests on 21 metals, its reflectance near 633 nm missed the measured one by 4 percentage points in the median, but by 19 to 28 in copper, TiN and AuAl₂, and in an earlier test by 38 in VN."}, "notes": ["The spectrum is that of independent particles, without local fields or spin–orbit coupling. The free electrons' damping isn't calculated, but taken as 0.1 eV. The transitions between bands are smeared by 0.1 eV, and their lifetimes, which would smooth peaks and dips, are left out.", "A reflectance is a flat surface's at normal incidence, and the colour is that of its mirror reflection in daylight. They and ε are means over polarisations. The film is free-standing and has that mean ε, and the sunlight is AM1.5G. The sphere is far smaller than the wavelength, and a value for a range is a mean over photon energy. The dip is the lowest clear local minimum from 390 to 750 nm, and its place is only rough.", "The lowest plasmon is taken as the first energy at which ε₁ rises through zero with an ε₂ under 2, or under 5 if that zero is sharp. The strongest peak of energy loss can lie far higher. Over 8 eV ε₁ often grazes zero, so the plasmon can be many eV wide, and another zero could have counted. Its energy hasn't been tested against measurement."], "values": {"unscreened_plasma_energy_of_free_electrons_eV": 3.43, "lowest_plasmon_eV": 16.5, "interband_onset_eV": null, "reflectance_percent": {"450 nm": 63, "550 nm": 59, "633 nm": 57, "650 nm": 57}, "permittivity_at_633_nm": {"ε1": -1.4, "ε2": 23}, "dip_in_reflectance": {"wavelength_nm": 630, "reflectance_percent": 57}, "interband_ε2": {"0.5 eV": 130, "0.75 eV": 76, "1 eV": 58, "1.25 eV": 37, "1.5 eV": 23, "2 eV": 23, "3 eV": 15, "5 eV": 6.3}, "plasmonic_quality_−ε1/ε2_at_633_nm": 0.06, "colour_CIELAB": {"L*": 81, "a*": 1, "b*": -3, "C*": 3}, "sunlight_absorbed_by_an_opaque_piece_percent": 34, "daylight_through_a_10_nm_film_percent": 18, "absorption_of_a_small_sphere_in_water_um2_per_um3": {"400 to 700 nm": 13, "700 to 1350 nm": 4.4}, "mean_interband_ε2_from_800_to_2500_nm": 60}, "structure": {"cell": {"a": 8.683}, "sites": [["Sr", "2a", 0, 0, 0], ["Pd", "8c", 0.25, 0.25, 0.25], ["Ge", "24g", 0, 0.1512, 0.3559]], "relaxed_in": "r²SCAN", "starting_structure": "a calculated one from the Alexandria database"}, "ground_state": {"method": "r²SCAN", "program": "dft", "energy_above_hull_meV_per_atom": 108, "magnetic_order": "none"}, "notes_on_the_results": {"notes": ["With the transitions between bands, the lowest plasmon lies at 16.50 eV, where the mean ε₁ rises through zero and ε₂, with the free electrons' part, is 0.51.", "The mean ε₂ of the transitions between bands is already over 1 at 0.3 eV, the lowest energy that is looked at, so no onset is given. A clear window, in which it stays under 1 just above the plasmon, is looked for only where the plasmon lies under 5 eV.", "The absorption of a small sphere of it in water has no strong, clear peak between 0.5 and 5 eV, but rises to 80 μm² per μm³ by 5 eV. The sphere's plasmon needs ε₁ near −3.5 and a small ε₂."]}, "run_times": {"this_property": ["r²SCAN single point with independent-particle optics (17 atoms, 6×6×6 k-mesh, 248 bands, k·p interpolation between the k-points): 4.4 min on 4 vCPUs (Intel Xeon)."]}}